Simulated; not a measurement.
{"material": "Hf₃Rh₅ on 4H-SiC(000-1)", "family": "contacts to silicon carbide", "design": {"semiconductor": "4H-SiC", "face": "(000-1)", "contact": "Hf3Rh5"}, "name": "Hf₃Rh₅ on 4H-SiC(000-1)", "semiconductor": "4H-SiC", "semiconductor_face": "(000-1)", "contact": "Hf3Rh5", "contact_structure": "relaxed from COD 1523697", "contact_space_group": "Pbam", "spin": "none, so any magnetic order is left out", "terminating_element": null, "segregated_element": null, "method": "Periodic cells of alternating semiconductor and contact, each with two interfaces and its own orientation of the contact, which takes the strain. The learned potential PET-MAD chose each cell's endings and arrangement. Our DFT code then relaxed all but the semiconductor's middle in r²SCAN (PAW, 480 eV). A barrier joins r²SCAN's Fermi level to the bulk's HSE06 band edges through the electrostatic potential in that middle, with spin–orbit coupling in the valence edge. It is the named face's, and the interface energy is the mean of that face's and the opposite one's. The interface energy is against the bulk semiconductor and the strained contact, whose strain energy is the learned potential's, at the chemical potentials given, which are in the middle of any range that is left free, and against the pure element for any added atoms. That with no reservoir has each cell at the potentials that favour it least, of those that the two crystals allow. A relaxation has settled once its forces are under 0.12 eV/Å and the next step promises under 0.03 eV, or once they are under 0.35 eV/Å and two steps have gained under 0.03 eV.", "check_against_measurements": {"summary": "This method failed its comparison with measurements on such contacts. Against 8 published barriers of cleanly laid or reacted contacts on bare 6H-SiC, it was 0.39 eV off (root mean square), and 0.18 eV too high on average. Seven more, on oxygen-covered 3C-SiC, were 0.71 eV too low. Over all 15, the difference between two contacts was 0.51 eV off, which is worse than the 0.41 eV of predicting none, and had the right sign in only 12 of 23 pairs that differ by 0.2 eV or more. Most compounds, and interface energies, are unchecked. The calculated gaps are 0.11 to 0.14 eV under the measured ones in Hara's thesis (Kyoto University). So these values are this method's, and aren't known to be a real contact's.", "properties": {}}, "notes": ["with one cell, the barrier is that of the arrangement found, and another search could give a different one", "on this polar face the barrier is rough, as the potential's slope in the semiconductor's middle is followed in a straight line to the face", "every interface is clean and at 0 K; the search lets the outer 3 to 4 Å of each crystal mix, which for a reactive metal can take up most or all of the contact, as that may be only 11 Å thick", "the search is short and can miss the lowest arrangement, and the barriers have no image lowering or band bending", "the k-mesh is shifted to leave out the zone's centre, so states at a band's very edge aren't sampled; a negative barrier means that the Fermi level lies in the band, and its size is rough", "VASP supplied the band edges' small steps from the k-mesh to the true extrema, and the spin–orbit shift", "the search could add or remove outer atoms, so the element that meets the contact needn't be the one that usually ends this face"], "electron_barrier_eV": 1.25, "hole_barrier_eV": 1.88, "hse06_band_gap_eV": 3.14, "interface_energy_J_per_m2": 1.39, "interface_energy_with_no_reservoir_J_per_m2": 2.2, "values_are": "means over the cells", "cells_without_a_result": 0, "barrier_standard_error_eV": 0.27, "barrier_standard_error_is": "from the 0.27 eV by which such a contact's cells usually scatter", "chemical_potentials_against_the_elements_eV": {"Si": -0.36, "C": -0.36, "Hf": -1.26, "Rh": -0.76}, "cells": [{"contact_face": "(010)", "contact_strains_percent": [-3.9, -4.5], "area_angstrom2": 65.5, "formula": "C72Hf30Rh54Si82", "electron_barrier_eV": 1.25, "hole_barrier_eV": 1.88, "interface_energy_J_per_m2": 1.39, "rough_electron_barrier_at_the_opposite_face_eV": 1.63, "k_mesh": [6, 2, 1], "largest_force_eV_per_angstrom": 0.098, "relaxation_settled": true, "thickest_mixed_layer_angstrom": 0.1, "contact_atoms": 84, "contact_atoms_over_3.6_angstrom_from_the_semiconductors": 61, "structure_from_the_learned_potential": {"lattice_angstrom": [[4.614, 2.664, 0.0], [-6.152, 10.655, 0.0], [-1.622, 5.79, 45.263]], "species": ["Rh", "Rh", "Rh", "Hf", "Hf", "Hf", "Rh", "Rh", "Rh", "Rh", "Rh", "Rh", "Hf", "Hf", "Hf", "Rh", "Rh", "Si", "Si", "Rh", "Si", "Si", "Si", "Si", "Si", "Si", "Si", "Si", "C", "C", "C", "C", "C", "C", "C", "C", "Si", "Si", "Si", "Si", "Si", "Si", "Si", "Si", "C", "C", "C", "C", "C", "C", "C", "C", "Si", "Si", "Si", "Si", "Si", "Si", "Si", "Si", "C", "C", "C", "C", "C", "C", "C", "C", "Si", "Si", "Si", "Si", "Si", "Si", "Si", "Si", "C", "C", "C", "C", "C", "C", "C", "C", "Si", "Si", "Si", "Si", "Si", "Si", "Si", "Si", "C", "C", "C", "C", "C", "C", "C", "C", "Si", "Si", "Si", "Si", "Si", "Si", "Si", "Si", "C", "C", "C", "C", "C", "C", "C", "C", "Si", "Si", "Si", "Si", "Si", "Si", "Si", "Si", "C", "C", "C", "C", "C", "C", "C", "C", "Si", "Si", "Si", "Si", "Si", "Si", "Si", "Si", "C", "C", "C", "C", "C", "C", "C", "C", "Si", "Si", "Si", "Si", "Si", "Si", "Si", "Si", "C", "C", "C", "C", "C", "C", "C", "C", "Si", "Si", "Si", "Si", "Si", "Si", "Si", "Si", "Rh", "Rh", "Rh", "Rh", "Rh", "Rh", "Rh", "Hf", "Rh", "Hf", "Hf", "Rh", "Hf", "Hf", "Rh", "Rh", "Hf", "Rh", "Rh", "Rh", "Rh", "Hf", "Hf", "Hf", "Rh", "Rh", "Rh", "Rh", "Rh", "Rh", "Hf", "Hf", "Hf", "Rh", "Rh", "Rh", "Hf", "Hf", "Hf", "Rh", "Rh", "Rh", "Rh", "Rh", "Rh", "Hf", "Hf", "Hf", "Rh", "Rh", "Rh", "Rh", "Rh", "Rh", "Hf", "Hf", "Hf", "Rh", "Rh", "Rh", "Hf", "Hf", "Hf", "Rh", "Rh", "Rh"], "cartesian_positions_angstrom": [[3.244, 2.506, -15.971], [-0.851, 9.617, -15.934], [1.118, 6.002, -15.738], [0.973, 1.203, -15.573], [-3.129, 8.313, -15.548], [-1.134, 4.74, -15.296], [-2.878, 10.83, -14.575], [3.301, 4.838, -14.442], [-3.346, 5.877, -14.353], [-1.003, 7.254, -14.374], [1.052, 3.565, -14.274], [-5.224, 9.454, -14.233], [3.217, 2.426, -13.196], [-0.91, 9.594, -13.179], [1.198, 6.16, -13.033], [0.739, 1.358, -12.61], [-3.061, 7.944, -12.584], [-0.637, 3.394, -12.601], [-3.704, 10.244, -12.522], [-1.485, 5.549, -12.419], [-3.022, 5.338, -10.467], [0.089, 0.09, -10.466], [-4.471, 8.023, -10.464], [-1.633, 7.994, -10.441], [3.067, 5.32, -10.434], [1.482, 2.568, -10.424], [-0.105, 5.319, -10.391], [-3.062, 10.662, -10.293], [-0.001, 8.87, -9.887], [3.055, 3.529, -9.864], [-1.468, 11.578, -9.873], [1.503, 6.199, -9.856], [-0.011, 3.539, -9.758], [-1.568, 6.251, -9.697], [-3.048, 8.912, -9.629], [-4.583, 11.542, -9.629], [-0.001, 8.882, -7.929], [3.07, 3.544, -7.918], [1.525, 6.214, -7.913], [-1.506, 11.561, -7.909], [-0.01, 3.545, -7.874], [-1.554, 6.226, -7.842], [-3.07, 8.887, -7.799], [-4.608, 11.544, -7.799], [1.535, 4.439, -7.28], [0.0, 7.112, -7.27], [-1.552, 4.435, -7.268], [-1.516, 9.785, -7.26], [-3.052, 12.438, -7.257], [-0.018, 1.775, -7.25], [-3.093, 7.098, -7.237], [-4.614, 9.769, -7.212], [-3.065, 12.438, -5.354], [-0.01, 1.78, -5.353], [-1.526, 9.775, -5.355], [-4.617, 9.768, -5.333], [0.003, 7.108, -5.362], [-3.083, 7.099, -5.347], [1.538, 4.441, -5.367], [-1.544, 4.437, -5.363], [-1.539, 11.544, -4.711], [1.538, 0.896, -4.724], [-0.001, 8.877, -4.716], [-3.07, 8.882, -4.723], [1.536, 6.214, -4.727], [-1.537, 6.215, -4.729], [3.072, 3.555, -4.721], [-0.002, 3.556, -4.729], [-1.538, 11.543, -2.832], [1.538, 0.888, -2.832], [0.0, 8.879, -2.832], [-3.076, 8.879, -2.832], [1.538, 6.215, -2.832], [-1.538, 6.215, -2.832], [3.076, 3.552, -2.832], [0.0, 3.552, -2.832], [0.0, 10.655, -2.209], [-3.076, 10.655, -2.209], [-3.076, 5.327, -2.209], [-1.538, 7.991, -2.209], [-1.538, 2.664, -2.209], [0.0, 5.327, -2.209], [0.0, 0.0, -2.209], [1.538, 2.664, -2.209], [0.0, 10.655, -0.315], [-3.076, 10.655, -0.315], [-3.076, 5.327, -0.315], [-1.538, 7.991, -0.315], [-1.538, 2.664, -0.315], [0.0, 5.327, -0.315], [0.0, 0.0, -0.315], [1.538, 2.664, -0.315], [-1.538, 11.543, 0.315], [1.538, 0.888, 0.315], [0.0, 8.879, 0.315], [-3.076, 8.879, 0.315], [1.538, 6.215, 0.315], [-1.538, 6.215, 0.315], [3.076, 3.552, 0.315], [0.0, 3.552, 0.315], [-1.538, 11.543, 2.203], [1.538, 0.888, 2.203], [0.0, 8.879, 2.203], [-3.076, 8.879, 2.203], [1.538, 6.215, 2.203], [-1.538, 6.215, 2.203], [3.076, 3.552, 2.203], [0.0, 3.552, 2.203], [-3.076, 12.431, 2.826], [0.0, 1.776, 2.826], [-1.538, 9.767, 2.826], [-4.614, 9.767, 2.826], [0.0, 7.103, 2.826], [-3.076, 7.103, 2.826], [1.538, 4.44, 2.826], [-1.538, 4.44, 2.826], [-3.077, 12.429, 4.721], [0.002, 1.776, 4.721], [-1.538, 9.767, 4.72], [-4.612, 9.768, 4.719], [0.001, 7.104, 4.717], [-3.076, 7.103, 4.718], [1.54, 4.439, 4.721], [-1.539, 4.437, 4.718], [-1.536, 11.547, 5.351], [1.535, 0.885, 5.364], [-0.001, 8.879, 5.355], [-3.077, 8.877, 5.356], [1.535, 6.213, 5.357], [-1.536, 6.213, 5.343], [3.08, 3.549, 5.356], [0.0, 3.554, 5.356], [-1.536, 6.211, 7.22], [-1.533, 11.548, 7.232], [-3.076, 8.87, 7.239], [-0.003, 3.557, 7.24], [3.082, 3.546, 7.24], [-0.004, 8.874, 7.239], [1.532, 6.214, 7.242], [-4.617, 11.536, 7.251], [-3.058, 10.657, 7.852], [-3.064, 5.334, 7.852], [1.54, 2.665, 7.857], [3.075, 5.322, 7.859], [-1.542, 7.97, 7.868], [-0.011, 10.652, 7.871], [-0.014, 5.332, 7.893], [-1.544, 13.308, 7.919], [-3.039, 10.66, 9.726], [1.549, 2.672, 9.731], [-3.059, 5.337, 9.733], [3.068, 5.328, 9.737], [-1.544, 7.95, 9.76], [-0.016, 10.637, 9.761], [-0.022, 5.344, 9.802], [-1.546, 13.308, 9.842], [-3.08, 8.88, 10.303], [-0.009, 8.851, 10.326], [-4.576, 11.542, 10.327], [1.547, 6.229, 10.34], [0.004, 3.54, 10.352], [3.044, 3.581, 10.432], [-1.517, 11.514, 10.517], [-1.561, 6.211, 10.533], [-3.17, 9.051, 12.115], [0.073, 8.479, 12.142], [-4.393, 11.483, 12.156], [1.435, 6.53, 12.175], [0.1, 3.42, 12.188], [2.871, 3.794, 12.335], [-1.446, 11.341, 12.509], [-1.774, 6.173, 12.607], [0.157, 1.562, 13.557], [-3.657, 7.367, 13.584], [1.06, 4.897, 13.683], [-1.558, 9.038, 13.702], [-1.436, 4.023, 13.784], [2.938, 1.973, 13.794], [-4.34, 9.973, 13.972], [0.869, 7.684, 14.879], [-1.416, 6.502, 15.183], [-1.69, 11.146, 15.281], [2.926, 4.297, 15.395], [0.646, 3.052, 15.731], [-4.978, 11.235, 16.324], [-3.213, 8.189, 16.213], [1.049, 5.718, 16.673], [-0.811, 9.169, 16.598], [-1.276, 4.373, 16.845], [3.251, 2.103, 16.908], [-0.899, 2.0, 17.976], [-3.087, 5.882, 17.791], [-5.024, 9.113, 17.958], [1.393, 3.413, 18.398], [-0.693, 7.073, 18.306], [-2.674, 10.472, 18.429], [-0.749, 4.602, 19.484], [-2.841, 8.098, 19.503], [1.306, 0.96, 19.418], [1.555, 5.916, 19.517], [-0.502, 9.42, 19.575], [3.605, 2.34, 19.649], [-0.89, 2.138, 20.692], [-2.936, 5.651, 20.648], [-4.983, 9.219, 20.718], [1.338, 3.413, 21.126], [-0.705, 6.947, 21.075], [-2.745, 10.507, 21.15], [1.157, 5.683, 22.364], [-0.864, 9.194, 22.376], [3.208, 2.132, 22.399], [-1.151, 4.349, 22.388], [-3.178, 7.868, 22.363], [0.9, 0.795, 22.354], [3.025, 4.4, 23.647], [0.995, 7.928, 23.664], [-1.062, 11.474, 23.623], [0.639, 3.01, 24.059], [-1.401, 6.551, 24.066], [-3.448, 10.102, 24.026], [0.767, 5.442, 25.168], [-1.265, 9.007, 25.188], [2.834, 1.9, 25.179], [-1.543, 4.103, 25.316], [-3.577, 7.686, 25.252], [0.541, 0.556, 25.245], [2.977, 4.291, 26.39], [0.878, 7.924, 26.398], [-1.148, 11.447, 26.368], [0.745, 2.994, 26.832], [-1.349, 6.632, 26.829], [-3.365, 10.179, 26.769], [-1.126, 4.339, 28.023], [-3.238, 7.957, 28.044], [0.928, 0.712, 28.105], [1.17, 5.661, 27.986], [-0.93, 9.264, 28.142], [3.221, 2.067, 28.12]]}, "structure_relaxed_in_r2scan": {"lattice_angstrom": [[4.614, 2.664, 0.0], [-6.152, 10.655, 0.0], [-1.607, 5.76, 45.252]], "species": ["Rh", "Rh", "Rh", "Hf", "Hf", "Hf", "Rh", "Rh", "Rh", "Rh", "Rh", "Rh", "Hf", "Hf", "Hf", "Rh", "Rh", "Si", "Si", "Rh", "Si", "Si", "Si", "Si", "Si", "Si", "Si", "Si", "C", "C", "C", "C", "C", "C", "C", "C", "Si", "Si", "Si", "Si", "Si", "Si", "Si", "Si", "C", "C", "C", "C", "C", "C", "C", "C", "Si", "Si", "Si", "Si", "Si", "Si", "Si", "Si", "C", "C", "C", "C", "C", "C", "C", "C", "Si", "Si", "Si", "Si", "Si", "Si", "Si", "Si", "C", "C", "C", "C", "C", "C", "C", "C", "Si", "Si", "Si", "Si", "Si", "Si", "Si", "Si", "C", "C", "C", "C", "C", "C", "C", "C", "Si", "Si", "Si", "Si", "Si", "Si", "Si", "Si", "C", "C", "C", "C", "C", "C", "C", "C", "Si", "Si", "Si", "Si", "Si", "Si", "Si", "Si", "C", "C", "C", "C", "C", "C", "C", "C", "Si", "Si", "Si", "Si", "Si", "Si", "Si", "Si", "C", "C", "C", "C", "C", "C", "C", "C", "Si", "Si", "Si", "Si", "Si", "Si", "Si", "Si", "C", "C", "C", "C", "C", "C", "C", "C", "Si", "Si", "Si", "Si", "Si", "Si", "Si", "Si", "Rh", "Rh", "Rh", "Rh", "Rh", "Rh", "Rh", "Hf", "Rh", "Hf", "Hf", "Rh", "Hf", "Hf", "Rh", "Rh", "Hf", "Rh", "Rh", "Rh", "Rh", "Hf", "Hf", "Hf", "Rh", "Rh", "Rh", "Rh", "Rh", "Rh", "Hf", "Hf", "Hf", "Rh", "Rh", "Rh", "Hf", "Hf", "Hf", "Rh", "Rh", "Rh", "Rh", "Rh", "Rh", "Hf", "Hf", "Hf", "Rh", "Rh", "Rh", "Rh", "Rh", "Rh", "Hf", "Hf", "Hf", "Rh", "Rh", "Rh", "Hf", "Hf", "Hf", "Rh", "Rh", "Rh"], "cartesian_positions_angstrom": [[3.234, 2.54, -15.995], [-0.868, 9.67, -15.939], [1.115, 6.027, -15.842], [0.976, 1.226, -15.59], [-3.129, 8.365, -15.549], [-1.133, 4.776, -15.335], [-2.928, 10.866, -14.507], [3.325, 4.88, -14.503], [-3.334, 5.917, -14.379], [-0.989, 7.281, -14.376], [1.075, 3.604, -14.301], [-5.247, 9.47, -14.264], [3.248, 2.509, -13.203], [-0.893, 9.624, -13.198], [1.221, 6.162, -13.101], [0.81, 1.358, -12.648], [-3.025, 7.923, -12.553], [-0.625, 3.334, -12.595], [-3.703, 10.177, -12.473], [-1.436, 5.498, -12.474], [-3.011, 5.325, -10.482], [0.078, 0.082, -10.462], [-4.474, 8.006, -10.453], [-1.644, 7.999, -10.433], [3.063, 5.314, -10.42], [1.492, 2.56, -10.439], [-0.104, 5.319, -10.413], [-3.085, 10.645, -10.269], [0.003, 8.854, -9.879], [3.058, 3.526, -9.848], [-1.478, 11.565, -9.874], [1.506, 6.197, -9.842], [-0.008, 3.536, -9.759], [-1.567, 6.252, -9.696], [-3.06, 8.906, -9.605], [-4.594, 11.539, -9.624], [-0.002, 8.869, -7.924], [3.067, 3.54, -7.912], [1.523, 6.208, -7.914], [-1.51, 11.553, -7.909], [-0.006, 3.542, -7.881], [-1.555, 6.224, -7.846], [-3.074, 8.881, -7.79], [-4.614, 11.541, -7.801], [1.534, 4.435, -7.268], [-0.0, 7.103, -7.259], [-1.551, 4.432, -7.264], [-1.516, 9.777, -7.249], [-3.056, 12.432, -7.249], [-0.02, 1.774, -7.24], [-3.094, 7.091, -7.223], [-4.619, 9.766, -7.2], [-3.065, 12.434, -5.353], [-0.012, 1.777, -5.352], [-1.526, 9.772, -5.353], [-4.621, 9.764, -5.332], [0.003, 7.104, -5.36], [-3.084, 7.094, -5.344], [1.538, 4.438, -5.366], [-1.544, 4.434, -5.364], [-1.54, 11.54, -4.706], [1.537, 0.893, -4.72], [-0.002, 8.874, -4.711], [-3.072, 8.879, -4.719], [1.536, 6.212, -4.723], [-1.536, 6.212, -4.724], [3.071, 3.551, -4.716], [-0.002, 3.553, -4.724], [-1.538, 11.543, -2.832], [1.538, 0.888, -2.832], [0.0, 8.879, -2.832], [-3.076, 8.879, -2.832], [1.538, 6.215, -2.832], [-1.538, 6.215, -2.832], [3.076, 3.552, -2.832], [0.0, 3.552, -2.832], [0.0, 10.655, -2.209], [-3.076, 10.655, -2.209], [-3.076, 5.327, -2.209], [-1.538, 7.991, -2.209], [-1.538, 2.664, -2.209], [0.0, 5.327, -2.209], [0.0, 0.0, -2.209], [1.538, 2.664, -2.209], [0.0, 10.655, -0.315], [-3.076, 10.655, -0.315], [-3.076, 5.327, -0.315], [-1.538, 7.991, -0.315], [-1.538, 2.664, -0.315], [0.0, 5.327, -0.315], [0.0, 0.0, -0.315], [1.538, 2.664, -0.315], [-1.538, 11.543, 0.315], [1.538, 0.888, 0.315], [0.0, 8.879, 0.315], [-3.076, 8.879, 0.315], [1.538, 6.215, 0.315], [-1.538, 6.215, 0.315], [3.076, 3.552, 0.315], [0.0, 3.552, 0.315], [-1.538, 11.543, 2.203], [1.538, 0.888, 2.203], [0.0, 8.879, 2.203], [-3.076, 8.879, 2.203], [1.538, 6.215, 2.203], [-1.538, 6.215, 2.203], [3.076, 3.552, 2.203], [0.0, 3.552, 2.203], [-3.076, 12.431, 2.826], [0.0, 1.776, 2.826], [-1.538, 9.767, 2.826], [-4.614, 9.767, 2.826], [0.0, 7.103, 2.826], [-3.076, 7.103, 2.826], [1.538, 4.44, 2.826], [-1.538, 4.44, 2.826], [-3.076, 12.429, 4.723], [0.001, 1.775, 4.722], [-1.538, 9.768, 4.722], [-4.612, 9.767, 4.719], [0.001, 7.103, 4.718], [-3.076, 7.102, 4.72], [1.54, 4.438, 4.722], [-1.537, 4.437, 4.719], [-1.534, 11.548, 5.35], [1.534, 0.884, 5.36], [-0.002, 8.879, 5.354], [-3.076, 8.877, 5.354], [1.536, 6.213, 5.353], [-1.535, 6.214, 5.341], [3.081, 3.549, 5.354], [0.001, 3.553, 5.354], [-1.533, 6.213, 7.224], [-1.531, 11.549, 7.237], [-3.073, 8.871, 7.245], [-0.001, 3.558, 7.243], [3.084, 3.548, 7.243], [-0.002, 8.877, 7.244], [1.535, 6.216, 7.244], [-4.614, 11.539, 7.254], [-3.056, 10.659, 7.843], [-3.062, 5.336, 7.845], [1.543, 2.668, 7.85], [3.076, 5.324, 7.854], [-1.538, 7.972, 7.862], [-0.009, 10.656, 7.872], [-0.009, 5.334, 7.882], [-1.542, 13.311, 7.913], [-3.04, 10.661, 9.722], [1.55, 2.673, 9.73], [-3.057, 5.337, 9.732], [3.068, 5.327, 9.74], [-1.537, 7.951, 9.765], [-0.012, 10.643, 9.774], [-0.016, 5.341, 9.801], [-1.543, 13.315, 9.849], [-3.072, 8.885, 10.299], [-0.002, 8.852, 10.325], [-4.571, 11.546, 10.322], [1.547, 6.233, 10.333], [0.008, 3.535, 10.343], [3.041, 3.584, 10.44], [-1.519, 11.52, 10.514], [-1.552, 6.209, 10.515], [-3.151, 9.077, 12.116], [0.089, 8.494, 12.155], [-4.362, 11.47, 12.154], [1.438, 6.522, 12.183], [0.079, 3.388, 12.179], [2.886, 3.792, 12.355], [-1.49, 11.355, 12.514], [-1.766, 6.131, 12.596], [0.171, 1.541, 13.563], [-3.595, 7.357, 13.578], [1.059, 4.859, 13.633], [-1.54, 9.072, 13.704], [-1.438, 4.014, 13.779], [2.907, 1.984, 13.838], [-4.384, 9.934, 13.934], [0.836, 7.688, 14.963], [-1.447, 6.47, 15.216], [-1.634, 11.172, 15.291], [2.909, 4.326, 15.408], [0.627, 3.058, 15.714], [-4.957, 11.245, 16.271], [-3.208, 8.217, 16.2], [1.027, 5.712, 16.735], [-0.834, 9.184, 16.635], [-1.31, 4.352, 16.907], [3.252, 2.107, 16.887], [-0.884, 1.972, 17.991], [-3.094, 5.896, 17.81], [-5.034, 9.134, 17.95], [1.398, 3.409, 18.385], [-0.695, 7.079, 18.336], [-2.691, 10.484, 18.432], [-0.731, 4.61, 19.494], [-2.847, 8.11, 19.502], [1.303, 0.96, 19.43], [1.572, 5.926, 19.535], [-0.511, 9.428, 19.576], [3.605, 2.338, 19.65], [-0.886, 2.129, 20.698], [-2.943, 5.67, 20.65], [-4.986, 9.219, 20.72], [1.344, 3.411, 21.127], [-0.704, 6.959, 21.111], [-2.756, 10.51, 21.153], [1.16, 5.674, 22.357], [-0.876, 9.216, 22.374], [3.215, 2.128, 22.392], [-1.154, 4.342, 22.369], [-3.18, 7.874, 22.37], [0.901, 0.797, 22.361], [3.026, 4.396, 23.626], [0.982, 7.924, 23.62], [-1.066, 11.479, 23.626], [0.646, 3.003, 24.046], [-1.408, 6.553, 24.043], [-3.456, 10.108, 24.036], [0.756, 5.432, 25.129], [-1.288, 8.997, 25.149], [2.819, 1.89, 25.154], [-1.553, 4.1, 25.305], [-3.601, 7.672, 25.269], [0.519, 0.551, 25.274], [2.967, 4.305, 26.375], [0.886, 7.908, 26.368], [-1.162, 11.442, 26.373], [0.741, 3.004, 26.803], [-1.336, 6.622, 26.787], [-3.389, 10.176, 26.795], [-1.124, 4.343, 27.999], [-3.206, 7.938, 27.996], [0.918, 0.75, 28.089], [1.165, 5.66, 27.98], [-0.907, 9.242, 28.11], [3.215, 2.095, 28.107]]}}], "notes_on_the_results": {"notes": ["the search could add or remove atoms at the chemical potentials given, as if from a reservoir, and the interface energy includes what that gained; had the two crystals been their only source, with pure elements left over, the same cells would give 2.20 J/m², or less if those elements reacted in turn"]}, "run_times": ["structure search with the learned potential PET-MAD (238 atoms): 1,265 s on 16 vCPUs (AMD EPYC).", "r²SCAN relaxation in our DFT code (238 atoms): 494 s on 16 vCPUs (AMD EPYC).", "r²SCAN single point in our DFT code (238 atoms): 2,190 s on 16 vCPUs (AMD EPYC)."]}